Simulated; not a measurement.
{"stack_from_the_bottom_up": "TaC(001) | Mo(110)", "subject": "The electrical resistance and the adhesion of a clean, sharp join of two conductors, as at the floor of a via in a chip's wiring.", "series": ["Sharp joins with TaC(001) (what changes is the other conductor, and with it the match of the lattices)", "Sharp joins with Mo(110) (what changes is the other conductor, and with it the match of the lattices)"], "method": {"structure": "Plane-wave PAW r²SCAN in our DFT code, at 0 K, with a smooth cutoff centred on 450 eV and no spin–orbit coupling. The slab has 84 atoms and 49 Å², with vacuum beyond it and a dipole correction. Its crystals share one plane lattice, at which each bulk was relaxed along the normal. Each lead's outer planes keep that bulk's spacing, and the upper ones move as one block. The rest was relaxed with 16 k-points in the plane and 0.2 eV of Gaussian smearing, without spin.", "search": "The learned potentials PET-MAD-XS and PET-MAD proposed forms, in 450 relaxations and short anneals. Those varied each crystal's translation and twin, and the number of each lead's atoms at its face (by whole formula units), which come from or go to its bulk. 2 of 2 independent searches ended within 0.01 J/m² of PET-MAD's lowest. r²SCAN relaxed 4 forms, and the lowest that kept both leads' crystals whole is given. The faces, their terminations and orientation, and the repeat were chosen, and not searched. The interfaces were kept sharp, so mixing and reaction weren't tried.", "resistance": "Landauer transmission at zero bias between two semi-infinite perfect crystals, from plane-wave PAW DFT in our DFT code, in r²SCAN, PBEsol, LAK (the meta-GGA of Lebeda, Aschebrock and Kümmel) and PBEsol+SOC (with spin–orbit coupling), all on one structure. The junction's potential comes from a slab of 169 atoms, with about 15 Å or more of each crystal, k-points that span 38 Å or more, a Gaussian smearing of 0.1 eV and no search for lower electronic states. Each crystal's potential comes from a bulk run of its own. The plane waves fade out smoothly around 450 eV in r²SCAN, 390 eV in PBEsol, 570 eV in LAK and 390 eV in PBEsol+SOC. The conductance per area, G, is averaged over the electrons' energies at 300 K, with the atoms at rest, and is summed over 112 inequivalent k-points in r²SCAN, on a fixed mesh of 22×10. With G₁ and G₂ the perfect crystals' ballistic conductances, the specific resistance is 1/G − (1/G₁ + 1/G₂)/2, a formula that takes the arriving electrons' directions to be randomised. 1 fΩ m² is 10⁻¹⁵ Ω m².", "adhesion": "The work of adhesion parts two materials. A bare lead is left with a perfect, pure face, for which any atoms come from or go to its bulk. Each half keeps the stack's plane lattice, and was shaken and relaxed by r²SCAN, with no search for reconstructions. The energies are single points with 32 k-points and 0.15 eV of smearing, extrapolated to none, each with a search for lower electronic states, which tries other magnetic orders in r²SCAN only. PBEsol and RPBE use r²SCAN's structures, scaled evenly to their own mean volume of the two leads."}, "checks_and_errors": {"resistance": "This method missed its lab check. On sharp joins of 27 pairs of elemental metals, the main method differed from the resistances measured in cold, mostly sputtered multilayers by a factor of 1.8 on average, with 16 too high, and several off by over threefold. A magnet counted by a quarter of the sum of its two spins' resistances. Without the 4 pairs that mix most in those samples the mean factor was 1.6. Where two pairs' measurements differ by over 75%, it ordered them rightly 83% of the time. Through a layer of h-BN it was many orders of magnitude under the one measurement, whose transferred sheet may not have been in clean contact. We found no usable measurement for a conducting liner, a residue or a compound's join. As a second code, SIESTA with TBtrans repeated 88 of our smaller junctions in PBEsol, on the same structures and by the same formula. Of those, 53 had a liner or residue, and 81 were drawn at random. It gave no result on 2 more. It hadn't finished 2 more. Our DFT code's whole resistance differed from SIESTA's by a median 1.9%, and by at most 17%.", "adhesion": "Works of adhesion missed our lab check, on 12 similar pairs, nearly all with Cu. Clean cells at 0 K differed from the measurements, most of which were made hot, by 99% of their size on average (10 too high).", "our_tests_of_these_stacks": "In 12 stacks, longer leads with refined k-points moved the resistance by under 4%, but by 9% through graphene. In eight, denser k-points moved the work by under 1%. Relaxing 4 Å more of each lead moved the work by up to 3%, and the resistance by up to 4% in six joins and by 5, 9 and 21% through three crystalline films. In 12 joins drawn at random, a search of twice the effort from another seed found a form over 0.01 J/m² lower once, by 0.02 J/m². Another orientation can change both values far more. ", "limits": "A real join is often rough, mixed or contaminated. A small repeat has no widely spaced misfit dislocations, and fixes the crystals' orientation and strain."}, "layers_in_r²SCAN": {"lower TaC": {"crystal": "rock salt", "surface_cells": 5, "principal_strains_in_the_plane_percent": [-0.1, -0.6], "strain_along_the_normal_percent": 0.1}, "upper Mo": {"crystal": "bcc", "surface_cells": 7, "principal_strains_in_the_plane_percent": [0.6, 0.1], "strain_along_the_normal_percent": -0.3, "least_angle_between_its_closest_rows_of_metal_atoms_and_those_of_the_crystal_below_deg": 9}, "atoms_added_to_the_lower_and_the_upper_lead's_perfect_face": [0, -1]}, "resistance": {"by_method": {"r²SCAN": {"specific_resistance_fOhm_m2": 1.55, "conductance_per_fOhm_m2": 0.3956, "perfect_crystal's_ballistic_conductance_per_fOhm_m2": {"lower TaC": 0.921, "upper Mo": 1.16}, "percent_of_channels_reflected": {"lower TaC": 57.0, "upper Mo": 65.9}, "percent_that_must_reflect_for_want_of_a_channel_at_the_same_wavevector_of_this_cell": {"lower TaC": 12.0, "upper Mo": 30.0}, "change_in_the_resistance_on_every_other_k_point_percent": 4.8}, "PBEsol": {"specific_resistance_fOhm_m2": 1.48, "conductance_per_fOhm_m2": 0.4091, "perfect_crystal's_ballistic_conductance_per_fOhm_m2": {"lower TaC": 0.921, "upper Mo": 1.2}, "percent_of_channels_reflected": {"lower TaC": 55.6, "upper Mo": 65.8}, "percent_that_must_reflect_for_want_of_a_channel_at_the_same_wavevector_of_this_cell": {"lower TaC": 10.0, "upper Mo": 31.0}, "change_in_the_resistance_on_every_other_k_point_percent": 4.8}, "LAK": {"specific_resistance_fOhm_m2": 1.6, "conductance_per_fOhm_m2": 0.3864, "perfect_crystal's_ballistic_conductance_per_fOhm_m2": {"lower TaC": 0.927, "upper Mo": 1.12}, "percent_of_channels_reflected": {"lower TaC": 58.3, "upper Mo": 65.4}, "percent_that_must_reflect_for_want_of_a_channel_at_the_same_wavevector_of_this_cell": {"lower TaC": 15.0, "upper Mo": 29.0}, "change_in_the_resistance_on_every_other_k_point_percent": 3.7}, "PBEsol+SOC": {"specific_resistance_fOhm_m2": 1.5, "conductance_per_fOhm_m2": 0.4048, "perfect_crystal's_ballistic_conductance_per_fOhm_m2": {"lower TaC": 0.918, "upper Mo": 1.18}, "percent_of_channels_reflected": {"lower TaC": 55.9, "upper Mo": 65.7}, "percent_that_must_reflect_for_want_of_a_channel_at_the_same_wavevector_of_this_cell": {"lower TaC": 11.0, "upper Mo": 30.0}, "change_in_the_resistance_on_every_other_k_point_percent": 5.1}}, "range_across_methods_as_percent_of_their_mean": 7.6, "what_it_adds_to_a_via_of_10_by_10_nm_in_r²SCAN_ohm": 15.5, "specific_resistance_if_the_join_scattered_every_electron_at_random_from_r²SCAN's_leads_fOhm_m2": 0.974}, "adhesion": {"lower TaC | upper Mo": {"work_of_adhesion_J_m2": {"r²SCAN": 3.21, "PBEsol": 3.52, "RPBE": 2.69}, "work_functions_of_the_parted_faces_in_r²SCAN_eV": {"lower half": 3.54, "upper half": 4.51}}}, "with_copper_for_comparison": {"TaC(001) | Cu(111)": {"specific_resistance_fOhm_m2": {"r²SCAN": 1.37, "PBEsol": 1.37, "LAK": 1.36, "PBEsol+SOC": 1.38}, "work_of_adhesion_J_m2": {"r²SCAN": 1.91, "PBEsol": 2.16, "RPBE": 1.34}}, "Cu(111) | Mo(110)": {"specific_resistance_fOhm_m2": {"r²SCAN": 1.46, "PBEsol": 1.39, "LAK": 1.53}, "work_of_adhesion_J_m2": {"r²SCAN": 3.58, "PBEsol": 3.82, "RPBE": 2.85}}}, "bonds_and_charges_in_r²SCAN": {"lower TaC | upper Mo": {"spacing_of_the_two_first_layers_A": 2.18, "their_ranges_of_heights_A": [0.62, 0.35], "pairs_of_the_two_materials": {"C-Mo": {"shortest_A": 2.12, "within_2.65_A": {"per_nm2": 12.1, "mean_A": 2.21}}, "Ta-Mo": {"shortest_A": 2.64, "within_3.48_A": {"per_nm2": 44.5, "mean_A": 3.14}}}, "atoms_at_the_interface": {"lower TaC": {"C": {"atoms": 5, "mean_bader_charge_e": -1.93}, "Ta": {"atoms": 5, "mean_bader_charge_e": 1.74}}, "upper Mo": {"Mo": {"atoms": 6, "mean_bader_charge_e": 0.16}}}}, "the leads' deeper relaxed planes": {"lower TaC": {"C": {"atoms": 10, "mean_bader_charge_e": -1.99}, "Ta": {"atoms": 10, "mean_bader_charge_e": 1.99}}, "upper Mo": {"Mo": {"atoms": 14, "mean_bader_charge_e": 0.01}}}, "net_bader_charge_e_per_nm2": {"lower TaC": -2.0, "upper Mo": 2.0}}, "structure": {"about": "The relaxed slab. Its first 20 atoms and its next 14 are perfect crystal, which the lower and the upper lead continue.", "cell_A": [[4.4589, 0.0, 0.0], [-2.2294, 11.0912, 0.0], [0.0, 0.0, 34.0]], "atoms_A": [["C", 2.229, 0.0, 8.733], ["C", 0.0, 2.218, 8.733], ["C", 2.229, 4.436, 8.733], ["C", 0.0, 6.655, 8.733], ["C", 2.229, 8.873, 8.733], ["Ta", 0.0, 0.0, 8.733], ["Ta", 2.229, 2.218, 8.733], ["Ta", 0.0, 4.436, 8.733], ["Ta", 2.229, 6.655, 8.733], ["Ta", 0.0, 8.873, 8.733], ["C", 0.0, 0.0, 6.5], ["C", 2.229, 2.218, 6.5], ["C", 0.0, 4.436, 6.5], ["C", 2.229, 6.655, 6.5], ["C", 0.0, 8.873, 6.5], ["Ta", 2.229, 0.0, 6.5], ["Ta", 0.0, 2.218, 6.5], ["Ta", 2.229, 4.436, 6.5], ["Ta", 0.0, 6.655, 6.5], ["Ta", 2.229, 8.873, 6.5], ["Mo", 2.229, 0.951, 24.263], ["Mo", 0.0, 2.535, 24.263], ["Mo", 2.229, 4.12, 24.263], ["Mo", 0.0, 5.704, 24.263], ["Mo", 2.229, 7.289, 24.263], ["Mo", 0.0, 8.873, 24.263], ["Mo", 2.229, 10.458, 24.263], ["Mo", 0.0, 10.458, 26.486], ["Mo", 0.0, 0.951, 26.486], ["Mo", 2.229, 2.535, 26.486], ["Mo", 0.0, 4.12, 26.486], ["Mo", 2.229, 5.704, 26.486], ["Mo", 0.0, 7.289, 26.486], ["Mo", 2.229, 8.873, 26.486], ["C", 0.001, 0.049, 15.454], ["C", 2.23, 2.24, 15.353], ["C", 0.0, 4.415, 15.353], ["C", 2.229, 6.607, 15.454], ["C", 0.0, 8.873, 15.894], ["Ta", 2.23, 0.063, 15.349], ["Ta", 0.001, 2.246, 15.275], ["Ta", 2.229, 4.409, 15.275], ["Ta", -0.001, 6.593, 15.349], ["Ta", 2.229, 8.873, 15.555], ["C", 2.229, -0.01, 13.183], ["C", 0.0, 2.211, 13.124], ["C", 2.23, 4.444, 13.124], ["C", 0.0, 6.665, 13.183], ["C", 2.229, 8.873, 13.308], ["Ta", 2.23, 11.064, 13.236], ["Ta", 2.23, 2.209, 13.152], ["Ta", 0.0, 4.446, 13.152], ["Ta", 2.229, 6.682, 13.236], ["Ta", 0.0, 8.873, 13.303], ["C", 0.0, -0.009, 10.982], ["C", 2.229, 2.213, 10.944], ["C", 0.0, 4.442, 10.944], ["C", 2.23, 6.664, 10.982], ["C", 0.0, 8.873, 11.018], ["Ta", 0.0, 11.07, 10.954], ["Ta", 0.0, 2.206, 10.928], ["Ta", 2.229, 4.449, 10.928], ["Ta", 0.0, 6.676, 10.954], ["Ta", 2.229, 8.873, 10.958], ["Mo", 2.228, 6.028, 17.558], ["Mo", -0.001, 7.559, 17.81], ["Mo", 0.002, 10.187, 17.81], ["Mo", 0.001, 0.627, 17.558], ["Mo", 2.231, 2.453, 17.465], ["Mo", -0.001, 4.202, 17.465], ["Mo", 2.231, 4.133, 19.724], ["Mo", -0.001, 5.697, 19.809], ["Mo", 2.229, 7.291, 19.869], ["Mo", 0.0, 8.873, 19.974], ["Mo", 2.23, 10.455, 19.869], ["Mo", 2.23, 0.958, 19.809], ["Mo", -0.001, 2.522, 19.724], ["Mo", 2.23, 2.546, 21.997], ["Mo", -0.001, 4.109, 21.997], ["Mo", 2.228, 5.694, 22.02], ["Mo", 0.0, 7.267, 22.086], ["Mo", 2.229, 8.873, 22.078], ["Mo", 0.0, 10.479, 22.086], ["Mo", 0.001, 0.961, 22.02]]}, "run_times": ["r²SCAN relaxation of a bulk crystal, in our DFT code (2 atoms): 11 s on 16 vCPUs (Intel Xeon).", "r²SCAN relaxation of a bulk crystal, in our DFT code (1 atoms): 4 s on 8 vCPUs (AMD EPYC).", "r²SCAN relaxation of the bulk crystals on their common plane lattice, in our DFT code (2 atoms): 26 s on 16 vCPUs (AMD EPYC).", "search for the stack's forms with the learned potentials PET-MAD-XS and PET-MAD, 2 runs (84 atoms): 529 to 545 s each on 16 vCPUs (AMD EPYC).", "r²SCAN relaxation of the stack, in our DFT code, 4 runs (83 to 85 atoms): 474 to 649 s each on 16 vCPUs (Intel Xeon).", "r²SCAN single point of a strained bulk crystal, in our DFT code (1 atoms): 20 s on 16 vCPUs (AMD EPYC).", "r²SCAN single point, in our DFT code, 3 runs (35 to 84 atoms): 1,740 to 1,879 s each on 16 vCPUs (AMD EPYC, Intel Xeon).", "r²SCAN relaxation of one of the parted halves, in our DFT code, 2 runs (35 to 50 atoms): 67 to 133 s each on 16 vCPUs (Intel Xeon).", "PBEsol relaxation of a bulk crystal, in our DFT code (2 atoms): 18 s on 16 vCPUs (Intel Xeon).", "PBEsol relaxation of a bulk crystal, in our DFT code (1 atoms): 6 s on 8 vCPUs (AMD EPYC).", "PBEsol single point, in our DFT code, 3 runs (35 to 84 atoms): 373 to 1,357 s each on 16 vCPUs (Intel Xeon).", "RPBE relaxation of a bulk crystal, in our DFT code (2 atoms): 14 s on 16 vCPUs (Intel Xeon).", "RPBE relaxation of a bulk crystal, in our DFT code (1 atoms): 6 s on 8 vCPUs (AMD EPYC).", "RPBE single point, in our DFT code, 3 runs (35 to 84 atoms): 359 to 1,948 s each on 16 vCPUs (AMD EPYC, Intel Xeon).", "PBEsol single point of a strained bulk crystal, in our DFT code (1 atoms): 18 s on 16 vCPUs (Intel Xeon).", "RPBE single point of a strained bulk crystal, in our DFT code (1 atoms): 35 s on 16 vCPUs (Intel Xeon).", "r²SCAN transmission in our DFT code (169 atoms): 83 s on one H100.", "PBEsol transmission in our DFT code (169 atoms): 72 s on one H100.", "LAK transmission in our DFT code (169 atoms): 98 s on one H100.", "PBEsol+SOC transmission in our DFT code (169 atoms): 322 s on one H100."]}